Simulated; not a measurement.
{"formula": "Ba9Nb10O30", "space_group": "P-1", "property": "surface energy and work function", "of": {"face": "(1 0 0)", "terminations": ["half a plane of O, with Ba2Nb2O2 at 0.85 Å, 4 O at 1.65 Å, Ba2Nb2O2 at 2.51 Å, 4 O at 3.33 Å and BaNb2O2 at 4.16 Å beneath it as cut", "half a plane of O, with Ba2Nb2O2 at 0.85 Å, 4 O at 1.65 Å, Ba2Nb2O2 at 2.51 Å, 4 O at 3.33 Å and BaNb2O2 at 4.16 Å beneath it as cut"]}, "method": {"name": "r²SCAN on a slab", "program": "dft", "known_error": "In our r²SCAN tests, work functions were 0.2 eV too low on average and up to 0.7 (37 faces of 16 crystals), and five elements' mean surface energies within 21% of measurement; compounds' are untested."}, "notes": ["Those differ slightly, which adds to the error of any difference between the runs, and can by itself fail a check.", "The surface stress is rough: in our test on one face of a metal, it went from 0.8 to 1.9 N/m with the mesh and the thickness.", "The cut leaves half of one plane on each side, and a face that ends in a whole plane can have very different values.", "The cut breaks 24.5 Ba–O (2.85 to 2.92 Å) and 9.8 Nb–O (2.04 to 2.07 Å) bonds per nm², for the two new faces together.", "The slab's two sides end in the same planes, but their atoms may lie differently, so its energy and stress are their means, and any pair of numbers has one for each.", "The slab is bare and stoichiometric. A learned potential (PET-OMat) chose its cut and starting positions, from which r²SCAN relaxed it, with its middle held. A reconstruction may have been missed, and no other thickness was tried."], "caution": "Some of these results are doubtful; see the notes after them.", "structure": {"cell": {"a": 9.123, "b": 9.121, "c": 9.128, "alpha": 101.53, "beta": 113.55, "gamma": 90.03}, "sites": [["Ba", "1a", 0, 0, 0], ["Ba", "2i", 0.1978, 0.1052, 0.5001], ["Ba", "2i", 0.1984, 0.5984, 0.9946], ["Ba", "2i", 0.395, 0.6976, 0.4994], ["Ba", "2i", 0.3989, 0.1999, 0.0001], ["Nb", "2i", 0.0003, 0.2527, 0.7474], ["Nb", "2i", 0.1968, 0.8457, 0.746], ["Nb", "2i", 0.1979, 0.3526, 0.2529], ["Nb", "2i", 0.396, 0.4511, 0.7472], ["Nb", "2i", 0.4, 0.9497, 0.2499], ["O", "1e", 0.5, 0.5, 0], ["O", "1f", 0.5, 0, 0.5], ["O", "2i", 0.0005, 0.2466, 0.247], ["O", "2i", 0.0999, 0.0498, 0.7498], ["O", "2i", 0.1, 0.3003, 0.0001], ["O", "2i", 0.1011, 0.8047, 0.4997], ["O", "2i", 0.1016, 0.5511, 0.2462], ["O", "2i", 0.2, 0.8503, 0.25], ["O", "2i", 0.2033, 0.3477, 0.7536], ["O", "2i", 0.3004, 0.15, 0.2502], ["O", "2i", 0.2997, 0.8996, 0.9998], ["O", "2i", 0.3052, 0.3991, 0.5], ["O", "2i", 0.3045, 0.6526, 0.7532], ["O", "2i", 0.3999, 0.45, 0.2498], ["O", "2i", 0.3998, 0.9503, 0.7496], ["O", "2i", 0.4998, 0.7501, 0.2501]], "relaxed_in": "r²SCAN", "starting_structure": "a calculated one from the Materials Project", "slab": {"atoms": 98, "thickness_A": 16.7, "surface_cell": {"a": 9.13, "b": 9.12, "gamma": 78.5}}}, "values": {"mean_surface_energy_J_per_m2": 1.39, "work_function_eV": [2.59, 2.58], "mean_tensile_surface_stress_averaged_over_directions_N_per_m": -0.6, "outer_atoms_move_out_from_slab_middle_A": [{"O": 0.38}, {"O": 0.38}]}, "ground_state": {"method": "r²SCAN", "program": "dft", "energy_above_hull_meV_per_atom": 0, "magnetic_order": "none"}, "notes_on_the_results": {"notes": ["Relaxing moves O atoms by up to 1.5 Å, so the values are of a face that has rearranged, and may no longer end as it was cut.", "Another cut of this face gives 1.41 J/m², as the mean of its two sides."]}, "run_times": {"this_property": ["The learned potential PET-OMat, first guess at the structure, which DFT may not use (49 atoms): 7 s on 4 vCPUs (Intel Xeon).", "The learned potential PET-OMat, screening and relaxations of candidate slabs, 4 runs: from 81 s (at most 112 atoms, 1 face) to 7.5 min (at most 112 atoms, 10 faces) on 16 vCPUs, summing to 16 min.", "r²SCAN relaxation in a fixed cell (98 atoms, 16 k-points, cell with vacuum, 5 steps): 22 min on 16 vCPUs (AMD EPYC).", "r²SCAN single point (98 atoms, 36 k-points, cell with vacuum): 30 s on one H100 GPU.", "r²SCAN single point (49 atoms, 288 k-points): 6 s on one H100 GPU.", "r²SCAN single point, 2 runs: 1.9 min (49 atoms, 288 k-points) and 4.7 min (98 atoms, 36 k-points, cell with vacuum) on 16 vCPUs (AMD EPYC).", "r²SCAN relaxation in a fixed cell, 3 runs (98 atoms, 16 k-points, cell with vacuum): from 3.9 min (7 steps) to 5.3 min (10 steps) on 16 vCPUs (AMD EPYC), summing to 14 min.", "r²SCAN single point, 4 runs: from 2.0 min (49 atoms, 288 k-points) to 5.3 min (98 atoms, 36 k-points, cell with vacuum) on 16 vCPUs, summing to 16 min.", "r²SCAN relaxation in a fixed cell (98 atoms, 16 k-points, cell with vacuum, 6 steps): 3.5 min on 16 vCPUs (AMD EPYC).", "Together these used 21 vCPU-hours and 37 s of an H100.", "These runs were for 5 cuts of its faces together."]}}